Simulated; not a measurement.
{"formula": "Tl3TaSe4", "space_group": "I-43m", "property": "electronic permittivity and Born charges", "method": {"name": "HSE06 perturbation theory, with the ions held, on the structure from r²SCAN+rVV10", "program": "dft", "known_error": "In our tests of HSE06 on 19 crystals without moments, the electronic permittivity was typically 2% from the measured one, and at worst 35% too low."}, "notes": ["The indices and the reflectance, at normal incidence, hold well below the gap and above the vibrations, and the polarisability is by Clausius and Mossotti's relation.", "Tensors have x along a and y in the plane of a and b, and a Born tensor is that of the atom at its site's listed position, with a row for each direction of the field.", "The structure's stability wasn't tested in HSE06.", "The values leave out spin–orbit coupling.", "The remaining notes are on the crystal's structure and ground state.", "The gap in r²SCAN+rVV10 is typically 20 to 30% too narrow, by our tests.", "With spin–orbit coupling a gap in r²SCAN+rVV10 is usually too narrow, so it needn't be nearer the real one than the gap without."], "structure": {"cell": {"a": 7.873}, "sites": [["Tl", "6b", 0, 0.5, 0.5], ["Ta", "2a", 0, 0, 0], ["Se", "8c", 0.176, 0.176, 0.176]], "relaxed_in": "r²SCAN+rVV10", "starting_structure": "a calculated one from the Materials Project"}, "values": {"electronic_permittivity": 7.09, "refractive_index": 2.66, "principal_refractive_indices": [2.664, 2.664, 2.664], "birefringence": 0.0, "reflectance_below_the_gap": 0.206, "electronic_polarisability_Å3_per_formula_unit": 39.0, "electronic_permittivity_tensor": [[7.09, 0, 0], [0, 7.09, 0], [0, 0, 7.09]], "born_charges_e": [{"site": "Tl", "mean": 2.15, "tensor": [[3.81, 0, 0], [0, 1.32, 0], [0, 0, 1.32]]}, {"site": "Ta", "mean": 1.94}, {"site": "Se", "mean": -2.1, "tensor": [[-2.1, -0.53, -0.53], [-0.53, -2.1, -0.53], [-0.53, -0.53, -2.1]]}]}, "ground_state": {"method": "r²SCAN+rVV10", "program": "dft", "energy_above_hull_meV_per_atom": 0, "magnetic_order": "none"}, "run_times": {"this_property": ["HSE06 single point (8 atoms, 3×3×3 k-mesh): 14 s on 16 vCPUs (AMD EPYC).", "HSE06 DFPT permittivity and Born charges with their ground state (8 atoms, 3×3×3 k-mesh, further k-points of its own for the field's response): 51 s on 16 vCPUs (AMD EPYC).", "Together these used 17 vCPU-minutes."]}}